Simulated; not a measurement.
{"formula": "YZr2Cu9", "space_group": "R-3m", "property": "magnetic ground state among collinear orders", "method": {"name": "r²SCAN", "program": "dft", "known_error": "On metals with no moment on V to Ni or in an f shell in our tests, it told rightly whether a magnet has a net moment or is an antiferromagnet in 4 of 7, gave moments to 7 of 18 that have no magnetic order, and made weak magnets' moments several times too large. Its competing phases and elements may have used any of our builds. Put on one zero, their energies agreed within 0.13 meV per atom in nine of ten, but about one magnetic run in fifty ended in another state."}, "notes": ["The moments are spins alone, and a site's is that within a sphere whose radius is about 0.4 of its atom's shortest bond.", "A label such as Cu1 counts that element's sites, in the structure's order.", "r²SCAN can give a metal moments that are too large, or that the real one lacks, and can choose the wrong order."], "caution": "Some of these results are doubtful; see the notes after them.", "values": {"magnetic_order": "antiferromagnetic", "kind_of_order_is_decided_in_this_method": false, "net_moment_μB_per_formula_unit": 0.0, "site_moments_μB": {"Zr": [0.53, -0.53], "Cu1": [0.05, -0.05], "Cu3": [0.03, -0.03]}, "list_of_orders": [{"order": "the ground state's order (spins opposed in none of the Zr–Zr pairs at 3.09 Å and all at 7.04 Å)", "energy_meV_per_magnetic_atom": -1.8}, {"order": "parallel spins", "energy_meV_per_magnetic_atom": 0}, {"order": "spins opposed in 1/3 of the Zr–Zr pairs at 3.09 Å and none at 7.04 Å (0.3 μB on Zr)", "energy_meV_per_magnetic_atom": 34}, {"order": "spins opposed in 1/3 of the Zr–Zr pairs at 3.09 Å and all at 7.04 Å (0.3 μB on Zr)", "energy_meV_per_magnetic_atom": 34}]}, "structure": {"cell": {"a": 5.011, "c": 24.41}, "sites": [["Y", "3a", 0, 0, 0], ["Zr", "6c", 0, 0, 0.1444], ["Cu", "3b", 0, 0, 0.5], ["Cu", "6c", 0, 0, 0.3325], ["Cu", "18h", 0.1663, 0.8337, 0.2496]], "relaxed_in": "r²SCAN", "starting_structure": "a calculated one from the Alexandria database"}, "ground_state": {"method": "r²SCAN", "program": "dft", "energy_above_hull_meV_per_atom": 45}, "notes_on_the_results": {"notes": ["By their coarse meshes of k-points, the list's energies can be several meV off.", "The magnetic order is undecided, since the lowest states are too close to rank with confidence. One of them has a net moment of 2.1 μB per formula unit, and the values are for another. Spins are parallel out to 5.89 Å, and opposed in all of the Zr–Zr pairs at 7.05 Å and in none at 7.73 Å. The spins form (001) layers 1.1 to 7.1 Å apart, two up and two down.", "This is the lowest state found from ten collinear starts. The list's distances and energies, per Zr, are from rougher runs with fewer k-points, on the structure relaxed from parallel spins. With the two compared states relaxed and with the full k-points, this state lies 3.4 meV per Zr below parallel spins. The list leaves out the state without moments, which lies at +40."]}}